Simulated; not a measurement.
{"material": "SrVO₃ on InGaP₂(110)", "family": "metallic compounds on III–V and II–VI semiconductors", "design": {"semiconductor": "InGaP2", "face": "(110)", "contact": "SrVO3"}, "name": "SrVO₃ on InGaP₂(110)", "semiconductor": "InGaP2", "semiconductor_face": "(110)", "contact": "SrVO3", "contact_structure": "relaxed from COD 1512117", "contact_space_group": "Pm-3m", "spin": "none, so any magnetic order is left out", "terminating_element": null, "segregated_element": null, "method": "Periodic cells of alternating semiconductor and contact, each with two interfaces and its own orientation of the contact, which takes the strain. The learned potential PET-MAD chose each cell's endings and arrangement. Our DFT code then relaxed all but the semiconductor's middle in r²SCAN (PAW, 480 eV). A barrier joins r²SCAN's Fermi level to the bulk's HSE06 band edges through the electrostatic potential in that middle, with spin–orbit coupling in the valence edge. It and the interface energy are means of the cell's two interfaces. The interface energy is against the bulk semiconductor and the strained contact, whose strain energy is the learned potential's, at the chemical potentials given, which are in the middle of any range that is left free, and against the pure element for any added atoms. That with no reservoir has each cell at the potentials that favour it least, of those that the two crystals allow with the difference between the two mixed elements held as given. A relaxation has settled once its forces are under 0.12 eV/Å and the next step promises under 0.03 eV, or once they are under 0.35 eV/Å and two steps have gained under 0.03 eV.", "check_against_measurements": {"summary": "This method failed its comparison with measurements on such contacts. Against 47 published barriers of cleanly laid contacts on III–V crystals, nearly all pure metals and two on an antimony-covered face, it was 0.30 eV off (root mean square), and 0.19 eV too low on average. The difference between two contacts on one crystal was 0.22 eV off, which is worse than the 0.17 eV of predicting none, though the difference between two semiconductors under one metal did beat that. These compounds, the ordered alloys and interface energies are unchecked. So these values are this method's, and aren't known to be a real contact's.", "properties": {}}, "notes": ["every interface is clean and at 0 K; the search lets the outer 3 to 4 Å of each crystal mix, which for a reactive metal can take up most or all of the contact, as that may be only 11 Å thick", "the search is short and can miss the lowest arrangement, and the barriers have no image lowering or band bending", "the k-mesh is shifted to leave out the zone's centre, so states at a band's very edge aren't sampled; a negative barrier means that the Fermi level lies in the band, and its size is rough", "VASP supplied the band edges' small steps from the k-mesh to the true extrema, and the spin–orbit shift", "the two mixed elements' chemical potentials differ as the energies of formation of InP and GaP do, or as nearly as the contact allows", "InGaP₂ is an ordered crystal, which stands for the alloy with equal parts"], "caution": "Some of these results are doubtful; see the notes after them.", "electron_barrier_eV": 0.44, "hole_barrier_eV": 1.29, "hse06_band_gap_eV": 1.73, "interface_energy_J_per_m2": 0.02, "interface_energy_with_no_reservoir_J_per_m2": 3.32, "values_are": "means over the cells", "cells_without_a_result": 0, "barrier_standard_error_eV": 0.21, "barrier_standard_error_is": "from these cells' scatter", "chemical_potentials_against_the_elements_eV": {"In": -0.35, "Ga": -0.64, "P": -0.35, "Sr": -5.05, "V": -5.05, "O": -1.68}, "cells": [{"contact_face": "(110)", "contact_strains_percent": [5.5, 4.5], "area_angstrom2": 45.7, "formula": "Ga13In14O37P27Sr10V10", "electron_barrier_eV": -0.11, "hole_barrier_eV": 1.85, "interface_energy_J_per_m2": -0.4, "rough_electron_barriers_at_the_semiconductors_upper_and_lower_faces_from_the_field_in_its_middle_eV": [-0.2, -0.03], "k_mesh": [4, 4, 1], "largest_force_eV_per_angstrom": 0.045, "relaxation_settled": true, "thickest_mixed_layer_angstrom": 2.1, "contact_atoms": 57, "contact_atoms_over_3.6_angstrom_from_the_semiconductors": 37, "structure_from_the_learned_potential": {"lattice_angstrom": [[4.002, 5.714, 0.0], [-4.002, 5.714, 0.0], [-0.446, 3.715, 42.192]], "species": ["O", "O", "O", "O", "Sr", "V", "V", "O", "O", "Sr", "O", "O", "O", "O", "P", "Ga", "O", "P", "In", "P", "P", "In", "P", "P", "Ga", "Ga", "In", "In", "P", "P", "Ga", "P", "Ga", "P", "P", "In", "P", "In", "Ga", "P", "Ga", "P", "P", "In", "P", "In", "Ga", "P", "Ga", "P", "P", "In", "P", "In", "Ga", "P", "Ga", "P", "P", "In", "In", "P", "Ga", "P", "Ga", "P", "O", "O", "In", "In", "P", "O", "O", "O", "O", "O", "Sr", "V", "Sr", "V", "O", "O", "O", "O", "O", "V", "V", "Sr", "Sr", "O", "O", "O", "O", "O", "O", "V", "V", "Sr", "Sr", "O", "O", "O", "O", "O", "O", "V", "V", "Sr", "Sr", "O", "O"], "cartesian_positions_angstrom": [[0.158, 3.384, -17.82], [0.017, 9.075, -17.772], [0.132, 6.242, -17.709], [-3.875, 6.202, -17.689], [-1.924, 7.548, -16.593], [-0.113, 10.446, -16.621], [0.025, 4.749, -16.589], [-1.742, 4.757, -16.58], [2.127, 4.832, -16.524], [1.881, 7.68, -16.302], [0.28, 3.188, -15.198], [0.316, 9.455, -15.15], [-0.004, 6.08, -14.944], [0.304, 0.753, -14.874], [0.117, 2.14, -14.057], [-2.943, 4.923, -13.907], [-1.387, 2.12, -13.652], [-0.797, 5.92, -13.56], [-1.85, 8.185, -12.366], [0.145, 4.592, -12.006], [-0.006, 9.952, -11.949], [-1.81, 2.994, -11.678], [-2.058, 7.046, -10.085], [2.061, 6.969, -9.928], [-0.015, 5.8, -9.987], [0.018, 11.35, -9.975], [-2.022, 8.572, -8.026], [2.039, 8.581, -7.962], [0.005, 4.447, -8.023], [0.013, 10.081, -7.985], [4.002, 5.714, -6.003], [-2.001, 7.021, -6.003], [0.0, 5.714, -6.003], [2.001, 7.021, -6.003], [0.0, 10.119, -4.002], [2.001, 2.857, -4.002], [0.0, 4.406, -4.002], [-2.001, 2.857, -4.002], [4.002, 5.714, -2.001], [-2.001, 7.021, -2.001], [0.0, 5.714, -2.001], [2.001, 7.021, -2.001], [0.0, 10.119, 0.0], [2.001, 2.857, 0.0], [0.0, 4.406, 0.0], [-2.001, 2.857, 0.0], [4.002, 5.714, 2.001], [-2.001, 7.021, 2.001], [0.0, 5.714, 2.001], [2.001, 7.021, 2.001], [0.0, 10.119, 4.002], [2.001, 2.857, 4.002], [0.0, 4.406, 4.002], [-2.001, 2.857, 4.002], [4.002, 5.714, 6.003], [-2.001, 7.021, 6.003], [0.0, 5.714, 6.003], [2.001, 7.021, 6.003], [-0.061, 4.18, 7.786], [-1.899, 8.61, 8.007], [1.833, 8.514, 8.001], [0.026, 10.282, 8.134], [-0.287, 5.22, 9.794], [-1.676, 7.073, 10.058], [-3.735, 5.963, 10.166], [2.205, 7.087, 10.122], [1.467, 5.705, 10.196], [1.756, 7.849, 11.467], [-0.862, 3.786, 11.853], [-0.462, 8.11, 12.045], [0.078, 10.602, 12.288], [-2.454, 4.808, 12.873], [3.247, 5.603, 13.369], [-0.077, 3.211, 13.654], [-0.348, 7.182, 13.91], [1.658, 8.501, 15.185], [1.562, 5.603, 15.126], [-0.617, 2.876, 15.262], [-2.424, 5.817, 15.162], [-0.422, 8.373, 15.354], [-2.147, 8.579, 15.365], [-0.211, 9.993, 16.341], [-0.347, 1.382, 16.203], [-0.426, 4.299, 16.292], [-0.288, 7.075, 16.552], [3.644, 5.585, 17.82], [-0.369, 5.675, 17.867], [1.57, 2.794, 17.905], [1.59, 8.521, 17.917], [1.66, 5.582, 17.752], [-2.364, 5.687, 17.803], [-0.351, 7.046, 19.145], [-0.393, 1.351, 19.032], [-0.356, 9.907, 19.067], [-0.385, 4.18, 19.072], [-0.376, 8.47, 20.452], [-0.39, 2.781, 20.442], [-2.372, 5.651, 20.452], [1.646, 5.631, 20.454], [1.626, 2.784, 20.438], [1.633, 8.473, 20.44], [-0.404, 4.197, 21.771], [-0.343, 9.908, 21.77], [-0.384, 7.056, 21.758], [-0.357, 1.327, 21.74], [-0.382, 5.675, 23.056], [3.667, 5.625, 23.044], [1.588, 8.522, 22.996], [1.598, 2.801, 23.015], [-2.362, 5.659, 23.125], [1.631, 5.596, 23.058]]}, "structure_relaxed_in_r2scan": {"lattice_angstrom": [[4.002, 5.714, 0.0], [-4.002, 5.714, 0.0], [-0.412, 3.708, 42.194]], "species": ["O", "O", "O", "O", "Sr", "V", "V", "O", "O", "Sr", "O", "O", "O", "O", "P", "Ga", "O", "P", "In", "P", "P", "In", "P", "P", "Ga", "Ga", "In", "In", "P", "P", "Ga", "P", "Ga", "P", "P", "In", "P", "In", "Ga", "P", "Ga", "P", "P", "In", "P", "In", "Ga", "P", "Ga", "P", "P", "In", "P", "In", "Ga", "P", "Ga", "P", "P", "In", "In", "P", "Ga", "P", "Ga", "P", "O", "O", "In", "In", "P", "O", "O", "O", "O", "O", "Sr", "V", "Sr", "V", "O", "O", "O", "O", "O", "V", "V", "Sr", "Sr", "O", "O", "O", "O", "O", "O", "V", "V", "Sr", "Sr", "O", "O", "O", "O", "O", "O", "V", "V", "Sr", "Sr", "O", "O"], "cartesian_positions_angstrom": [[0.129, 3.396, -17.837], [-0.006, 9.084, -17.781], [0.12, 6.27, -17.696], [-3.915, 6.213, -17.669], [-1.926, 7.553, -16.622], [-0.151, 10.454, -16.632], [0.054, 4.78, -16.597], [-1.752, 4.765, -16.544], [2.068, 4.821, -16.519], [1.905, 7.757, -16.396], [0.234, 3.142, -15.204], [0.274, 9.415, -15.148], [-0.016, 6.073, -14.896], [0.318, 0.716, -14.869], [0.124, 2.093, -14.08], [-2.946, 4.872, -13.963], [-1.347, 2.06, -13.588], [-0.811, 5.892, -13.543], [-1.865, 8.181, -12.395], [0.149, 4.595, -11.98], [0.006, 9.941, -11.95], [-1.8, 2.983, -11.683], [-2.053, 7.05, -10.093], [2.071, 6.963, -9.918], [-0.014, 5.802, -9.983], [0.033, 11.335, -9.99], [-2.021, 8.564, -8.046], [2.044, 8.575, -7.974], [0.01, 4.449, -8.008], [0.014, 10.082, -7.978], [4.002, 5.714, -6.003], [-2.001, 7.021, -6.003], [0.0, 5.714, -6.003], [2.001, 7.021, -6.003], [0.0, 10.119, -4.002], [2.001, 2.857, -4.002], [0.0, 4.406, -4.002], [-2.001, 2.857, -4.002], [4.002, 5.714, -2.001], [-2.001, 7.021, -2.001], [0.0, 5.714, -2.001], [2.001, 7.021, -2.001], [0.0, 10.119, 0.0], [2.001, 2.857, 0.0], [0.0, 4.406, 0.0], [-2.001, 2.857, 0.0], [4.002, 5.714, 2.001], [-2.001, 7.021, 2.001], [0.0, 5.714, 2.001], [2.001, 7.021, 2.001], [0.0, 10.119, 4.002], [2.001, 2.857, 4.002], [0.0, 4.406, 4.002], [-2.001, 2.857, 4.002], [4.002, 5.714, 6.003], [-2.001, 7.021, 6.003], [0.0, 5.714, 6.003], [2.001, 7.021, 6.003], [-0.077, 4.191, 7.78], [-1.918, 8.608, 8.03], [1.825, 8.509, 8.019], [0.009, 10.284, 8.111], [-0.325, 5.232, 9.804], [-1.712, 7.106, 10.095], [-3.758, 5.921, 10.168], [2.185, 7.077, 10.139], [1.445, 5.708, 10.197], [1.73, 7.879, 11.432], [-0.872, 3.818, 11.894], [-0.485, 8.022, 12.175], [0.042, 10.538, 12.305], [-2.489, 4.838, 12.864], [3.181, 5.589, 13.304], [-0.03, 3.187, 13.62], [-0.335, 7.014, 13.934], [1.669, 8.487, 15.137], [1.559, 5.617, 15.152], [-0.597, 2.867, 15.256], [-2.364, 5.847, 15.193], [-0.38, 8.405, 15.381], [-2.112, 8.575, 15.324], [-0.166, 9.973, 16.368], [-0.342, 1.374, 16.223], [-0.417, 4.286, 16.285], [-0.239, 7.075, 16.558], [3.661, 5.608, 17.824], [-0.357, 5.696, 17.87], [1.597, 2.817, 17.913], [1.618, 8.535, 17.926], [1.688, 5.57, 17.752], [-2.34, 5.715, 17.803], [-0.32, 7.059, 19.146], [-0.381, 1.358, 19.042], [-0.334, 9.916, 19.079], [-0.37, 4.189, 19.072], [-0.347, 8.475, 20.455], [-0.375, 2.777, 20.448], [-2.352, 5.648, 20.451], [1.66, 5.613, 20.448], [1.626, 2.782, 20.439], [1.659, 8.487, 20.443], [-0.387, 4.2, 21.781], [-0.334, 9.903, 21.776], [-0.36, 7.068, 21.752], [-0.358, 1.332, 21.744], [-0.354, 5.688, 23.055], [3.67, 5.636, 23.037], [1.608, 8.535, 22.984], [1.623, 2.789, 23.013], [-2.35, 5.672, 23.12], [1.64, 5.593, 23.064]]}}, {"contact_face": "(100)", "contact_strains_percent": [4.5, -0.5], "area_angstrom2": 91.5, "formula": "Ga27In28O70P56Sr21V19", "electron_barrier_eV": 0.87, "hole_barrier_eV": 0.86, "interface_energy_J_per_m2": 0.34, "rough_electron_barriers_at_the_semiconductors_upper_and_lower_faces_from_the_field_in_its_middle_eV": [0.39, 1.36], "k_mesh": [4, 2, 1], "largest_force_eV_per_angstrom": 0.25, "relaxation_settled": true, "thickest_mixed_layer_angstrom": 2.1, "contact_atoms": 110, "contact_atoms_over_3.6_angstrom_from_the_semiconductors": 88, "structure_from_the_learned_potential": {"lattice_angstrom": [[8.004, 0.0, 0.0], [0.0, 11.427, 0.0], [1.708, 3.173, 42.915]], "species": ["O", "O", "O", "O", "O", "O", "O", "O", "O", "O", "O", "V", "V", "V", "O", "V", "V", "V", "O", "O", "Sr", "O", "O", "Sr", "O", "Sr", "O", "In", "P", "In", "P", "P", "In", "In", "P", "P", "P", "Ga", "Ga", "P", "P", "Ga", "Ga", "In", "In", "In", "In", "P", "P", "P", "P", "Ga", "P", "Ga", "P", "Ga", "P", "Ga", "P", "P", "In", "P", "In", "P", "In", "P", "In", "Ga", "P", "Ga", "P", "Ga", "P", "Ga", "P", "P", "In", "P", "In", "P", "In", "P", "In", "Ga", "P", "Ga", "P", "Ga", "P", "Ga", "P", "P", "In", "P", "In", "P", "In", "P", "In", "Ga", "P", "Ga", "P", "Ga", "P", "Ga", "P", "P", "P", "P", "P", "In", "In", "In", "In", "Ga", "Ga", "Ga", "P", "Ga", "P", "P", "P", "P", "P", "P", "In", "P", "In", "In", "In", "O", "P", "O", "P", "Ga", "Ga", "Ga", "O", "P", "P", "O", "O", "O", "O", "O", "O", "V", "O", "Sr", "Sr", "Sr", "Sr", "O", "Sr", "Sr", "O", "O", "O", "O", "O", "V", "V", "V", "V", "V", "V", "O", "O", "O", "O", "O", "O", "O", "O", "O", "O", "O", "O", "Sr", "Sr", "Sr", "Sr", "Sr", "Sr", "O", "O", "O", "O", "O", "O", "V", "V", "V", "V", "V", "V", "O", "O", "O", "O", "O", "O", "O", "O", "O", "O", "O", "O", "Sr", "Sr", "Sr", "Sr", "Sr", "Sr", "O", "O", "O", "O", "O", "O"], "cartesian_positions_angstrom": [[2.016, 7.016, -16.238], [6.037, 7.042, -16.19], [6.005, 3.159, -16.101], [3.977, 5.182, -16.118], [7.937, 5.137, -16.125], [0.325, 1.264, -16.055], [2.048, 3.256, -16.069], [0.098, 8.969, -15.963], [3.935, 1.386, -15.875], [6.039, 11.111, -15.9], [4.116, 8.842, -15.931], [2.202, 5.178, -15.955], [6.164, 4.99, -15.953], [5.876, 8.781, -15.92], [2.079, 10.738, -15.72], [1.909, 8.99, -15.831], [5.645, 1.403, -15.572], [1.976, 1.574, -15.571], [5.987, 5.309, -14.331], [2.031, 5.33, -14.312], [7.883, 10.985, -14.271], [6.181, 8.653, -14.114], [6.016, 1.544, -13.942], [0.031, 6.802, -14.135], [1.964, 8.477, -14.066], [4.038, 6.849, -14.104], [1.865, 1.6, -13.903], [5.994, 2.895, -11.992], [7.992, 4.382, -12.09], [1.986, 2.9, -11.989], [3.995, 4.371, -12.074], [4.019, 10.48, -12.095], [2.136, 8.925, -11.843], [5.913, 8.943, -11.818], [0.03, 10.131, -11.565], [2.033, 6.963, -10.174], [5.98, 6.963, -10.17], [8.004, 5.621, -10.1], [4.002, 5.583, -10.063], [6.011, 1.306, -9.99], [2.016, 1.313, -9.987], [4.012, 11.422, -9.936], [0.016, 11.494, -9.731], [2.011, 8.5, -8.086], [5.996, 8.505, -8.082], [6.008, 2.882, -8.016], [2.007, 2.884, -8.014], [8.009, 4.443, -8.005], [4.008, 4.424, -7.978], [4.003, 10.082, -7.981], [8.008, 10.057, -7.888], [8.004, 0.0, -6.003], [6.003, 7.021, -6.003], [8.004, 5.714, -6.003], [6.003, 1.308, -6.003], [4.002, 0.0, -6.003], [2.001, 7.021, -6.003], [4.002, 5.714, -6.003], [2.001, 1.308, -6.003], [8.004, 10.119, -4.002], [6.003, 8.57, -4.002], [8.004, 4.406, -4.002], [6.003, 2.857, -4.002], [4.002, 10.119, -4.002], [2.001, 8.57, -4.002], [4.002, 4.406, -4.002], [2.001, 2.857, -4.002], [8.004, 0.0, -2.001], [6.003, 7.021, -2.001], [8.004, 5.714, -2.001], [6.003, 1.308, -2.001], [4.002, 0.0, -2.001], [2.001, 7.021, -2.001], [4.002, 5.714, -2.001], [2.001, 1.308, -2.001], [8.004, 10.119, 0.0], [6.003, 8.57, 0.0], [8.004, 4.406, 0.0], [6.003, 2.857, 0.0], [4.002, 10.119, 0.0], [2.001, 8.57, 0.0], [4.002, 4.406, 0.0], [2.001, 2.857, 0.0], [8.004, 0.0, 2.001], [6.003, 7.021, 2.001], [8.004, 5.714, 2.001], [6.003, 1.308, 2.001], [4.002, 0.0, 2.001], [2.001, 7.021, 2.001], [4.002, 5.714, 2.001], [2.001, 1.308, 2.001], [8.004, 10.119, 4.002], [6.003, 8.57, 4.002], [8.004, 4.406, 4.002], [6.003, 2.857, 4.002], [4.002, 10.119, 4.002], [2.001, 8.57, 4.002], [4.002, 4.406, 4.002], [2.001, 2.857, 4.002], [8.004, 0.0, 6.003], [6.003, 7.021, 6.003], [8.004, 5.714, 6.003], [6.003, 1.308, 6.003], [4.002, 0.0, 6.003], [2.001, 7.021, 6.003], [4.002, 5.714, 6.003], [2.001, 1.308, 6.003], [3.97, 10.052, 7.952], [8.009, 10.071, 7.953], [7.996, 4.447, 8.031], [4.024, 4.446, 8.046], [2.002, 2.934, 7.945], [5.998, 8.548, 8.008], [1.98, 8.494, 8.072], [6.013, 2.864, 8.0], [3.924, 11.412, 9.845], [0.078, 11.423, 9.866], [-0.026, 5.668, 10.094], [1.992, 1.369, 9.901], [3.973, 5.721, 10.088], [5.993, 7.025, 10.046], [1.987, 7.027, 10.19], [5.993, 1.182, 9.928], [-0.148, 4.232, 12.029], [0.375, 10.07, 11.828], [3.889, 4.431, 12.104], [5.767, 2.784, 11.828], [3.796, 10.407, 12.039], [1.893, 2.687, 12.084], [6.498, 8.405, 12.075], [2.218, 8.339, 12.406], [5.276, 10.111, 12.6], [3.597, 0.879, 13.1], [0.675, 1.325, 13.296], [8.049, 11.394, 13.566], [5.815, 0.457, 13.679], [4.773, 5.548, 14.008], [7.431, 5.356, 14.068], [6.0, 4.498, 15.068], [6.262, 7.345, 14.243], [2.081, 6.903, 14.644], [1.142, 5.633, 14.794], [0.379, 10.634, 14.822], [3.43, 6.259, 15.139], [2.311, 1.688, 15.52], [3.352, 10.464, 15.728], [5.485, 0.884, 15.478], [3.626, 0.669, 15.685], [1.654, 7.92, 15.683], [1.328, 9.993, 17.02], [5.635, 6.313, 17.26], [5.56, 10.249, 17.346], [5.834, 2.749, 17.156], [3.895, 0.971, 17.478], [1.652, 6.295, 17.575], [1.696, 2.615, 17.6], [7.843, 4.484, 17.576], [7.457, 8.314, 17.538], [3.774, 4.436, 17.573], [7.753, 0.737, 17.539], [4.026, 8.216, 17.568], [3.623, 8.329, 19.219], [3.674, 4.486, 19.322], [3.636, 0.706, 19.402], [7.518, 8.305, 19.271], [7.602, 4.478, 19.347], [7.583, 0.676, 19.247], [1.781, 8.322, 19.174], [1.803, 4.487, 19.422], [1.802, 0.705, 19.337], [5.751, 8.324, 19.546], [5.769, 4.51, 19.332], [5.76, 0.668, 19.379], [3.688, 6.402, 19.402], [3.708, 2.592, 19.479], [3.736, 10.242, 19.242], [7.695, 6.436, 19.386], [7.676, 2.583, 19.399], [7.687, 10.211, 19.346], [1.651, 6.411, 21.239], [1.676, 2.607, 21.262], [1.668, 10.21, 21.166], [5.631, 6.404, 21.241], [5.698, 2.589, 21.256], [5.678, 10.226, 21.258], [3.675, 8.394, 21.241], [3.84, 4.496, 21.274], [3.729, 0.626, 21.243], [7.848, 8.37, 21.269], [7.796, 4.494, 21.218], [7.747, 0.667, 21.28], [3.58, 8.304, 23.113], [3.628, 4.49, 23.156], [3.81, 0.713, 23.21], [7.63, 8.314, 23.122], [7.607, 4.511, 23.191], [7.82, 0.712, 23.128], [1.753, 8.324, 23.149], [1.788, 4.498, 23.14], [1.667, 0.7, 23.178], [5.78, 8.316, 23.058], [5.809, 4.493, 23.08], [5.678, 0.719, 23.168], [3.692, 6.409, 23.066], [3.686, 2.576, 23.071], [3.705, 10.249, 23.198], [7.713, 6.397, 23.07], [7.726, 2.598, 23.106], [7.702, 10.253, 23.206], [1.725, 6.345, 25.1], [1.67, 2.631, 25.092], [1.734, 10.221, 25.017], [5.695, 6.41, 25.03], [5.704, 2.604, 25.202], [5.706, 10.205, 24.99], [3.748, 8.239, 24.924], [3.889, 4.459, 24.9], [3.75, 0.817, 25.077], [7.695, 8.251, 24.952], [7.727, 4.506, 24.941], [7.74, 0.834, 25.124]]}, "structure_relaxed_in_r2scan": {"lattice_angstrom": [[8.004, 0.0, 0.0], [0.0, 11.427, 0.0], [1.694, 3.158, 43.043]], "species": ["O", "O", "O", "O", "O", "O", "O", "O", "O", "O", "O", "V", "V", "V", "O", "V", "V", "V", "O", "O", "Sr", "O", "O", "Sr", "O", "Sr", "O", "In", "P", "In", "P", "P", "In", "In", "P", "P", "P", "Ga", "Ga", "P", "P", "Ga", "Ga", "In", "In", "In", "In", "P", "P", "P", "P", "Ga", "P", "Ga", "P", "Ga", "P", "Ga", "P", "P", "In", "P", "In", "P", "In", "P", "In", "Ga", "P", "Ga", "P", "Ga", "P", "Ga", "P", "P", "In", "P", "In", "P", "In", "P", "In", "Ga", "P", "Ga", "P", "Ga", "P", "Ga", "P", "P", "In", "P", "In", "P", "In", "P", "In", "Ga", "P", "Ga", "P", "Ga", "P", "Ga", "P", "P", "P", "P", "P", "In", "In", "In", "In", "Ga", "Ga", "Ga", "P", "Ga", "P", "P", "P", "P", "P", "P", "In", "P", "In", "In", "In", "O", "P", "O", "P", "Ga", "Ga", "Ga", "O", "P", "P", "O", "O", "O", "O", "O", "O", "V", "O", "Sr", "Sr", "Sr", "Sr", "O", "Sr", "Sr", "O", "O", "O", "O", "O", "V", "V", "V", "V", "V", "V", "O", "O", "O", "O", "O", "O", "O", "O", "O", "O", "O", "O", "Sr", "Sr", "Sr", "Sr", "Sr", "Sr", "O", "O", "O", "O", "O", "O", "V", "V", "V", "V", "V", "V", "O", "O", "O", "O", "O", "O", "O", "O", "O", "O", "O", "O", "Sr", "Sr", "Sr", "Sr", "Sr", "Sr", "O", "O", "O", "O", "O", "O"], "cartesian_positions_angstrom": [[2.01, 7.041, -16.316], [6.071, 7.005, -16.284], [6.017, 3.117, -16.124], [4.001, 5.183, -16.188], [7.985, 5.149, -16.202], [0.444, 1.234, -16.14], [2.044, 3.292, -16.125], [0.092, 8.987, -15.971], [3.882, 1.425, -15.883], [6.068, 11.304, -15.917], [4.148, 8.806, -15.975], [2.141, 5.21, -15.997], [6.113, 5.017, -16.001], [5.896, 8.701, -15.969], [2.128, 10.669, -15.738], [1.892, 8.959, -15.84], [5.587, 1.488, -15.461], [2.01, 1.663, -15.552], [5.995, 5.316, -14.38], [2.039, 5.355, -14.359], [7.917, 11.049, -14.323], [6.169, 8.607, -14.178], [5.984, 1.603, -13.833], [0.018, 6.771, -14.152], [1.972, 8.434, -14.116], [4.03, 6.827, -14.124], [1.815, 1.684, -13.89], [5.985, 2.917, -11.965], [7.982, 4.406, -12.077], [1.978, 2.93, -11.975], [3.989, 4.394, -12.078], [4.009, 10.466, -12.15], [2.128, 8.91, -11.826], [5.912, 8.936, -11.818], [0.025, 10.156, -11.64], [2.022, 6.961, -10.151], [5.971, 6.967, -10.157], [7.995, 5.623, -10.082], [3.996, 5.581, -10.059], [5.999, 1.299, -9.994], [2.013, 1.309, -10.001], [4.004, 11.402, -9.979], [0.01, 11.482, -9.772], [2.009, 8.511, -8.078], [5.989, 8.514, -8.078], [6.001, 2.876, -8.018], [2.006, 2.878, -8.018], [8.004, 4.43, -7.992], [4.005, 4.42, -7.972], [3.998, 10.091, -7.986], [8.002, 10.062, -7.902], [8.004, 0.0, -6.003], [6.003, 7.021, -6.003], [8.004, 5.714, -6.003], [6.003, 1.308, -6.003], [4.002, 0.0, -6.003], [2.001, 7.021, -6.003], [4.002, 5.714, -6.003], [2.001, 1.308, -6.003], [8.004, 10.119, -4.002], [6.003, 8.57, -4.002], [8.004, 4.406, -4.002], [6.003, 2.857, -4.002], [4.002, 10.119, -4.002], [2.001, 8.57, -4.002], [4.002, 4.406, -4.002], [2.001, 2.857, -4.002], [8.004, 0.0, -2.001], [6.003, 7.021, -2.001], [8.004, 5.714, -2.001], [6.003, 1.308, -2.001], [4.002, 0.0, -2.001], [2.001, 7.021, -2.001], [4.002, 5.714, -2.001], [2.001, 1.308, -2.001], [8.004, 10.119, 0.0], [6.003, 8.57, 0.0], [8.004, 4.406, 0.0], [6.003, 2.857, 0.0], [4.002, 10.119, 0.0], [2.001, 8.57, 0.0], [4.002, 4.406, 0.0], [2.001, 2.857, 0.0], [8.004, 0.0, 2.001], [6.003, 7.021, 2.001], [8.004, 5.714, 2.001], [6.003, 1.308, 2.001], [4.002, 0.0, 2.001], [2.001, 7.021, 2.001], [4.002, 5.714, 2.001], [2.001, 1.308, 2.001], [8.004, 10.119, 4.002], [6.003, 8.57, 4.002], [8.004, 4.406, 4.002], [6.003, 2.857, 4.002], [4.002, 10.119, 4.002], [2.001, 8.57, 4.002], [4.002, 4.406, 4.002], [2.001, 2.857, 4.002], [8.004, 0.0, 6.003], [6.003, 7.021, 6.003], [8.004, 5.714, 6.003], [6.003, 1.308, 6.003], [4.002, 0.0, 6.003], [2.001, 7.021, 6.003], [4.002, 5.714, 6.003], [2.001, 1.308, 6.003], [3.982, 10.056, 7.952], [8.022, 10.071, 7.957], [8.0, 4.442, 8.033], [4.023, 4.443, 8.048], [2.005, 2.925, 7.946], [6.009, 8.548, 8.009], [1.993, 8.492, 8.071], [6.012, 2.861, 8.003], [3.925, 11.42, 9.852], [0.084, 11.412, 9.881], [-0.006, 5.673, 10.088], [1.994, 1.379, 9.92], [3.989, 5.709, 10.093], [6.0, 7.029, 10.049], [2.006, 7.029, 10.192], [6.002, 1.189, 9.946], [-0.085, 4.267, 12.042], [0.348, 10.067, 11.836], [3.93, 4.429, 12.12], [5.847, 2.813, 11.844], [3.794, 10.421, 12.038], [1.945, 2.683, 12.12], [6.479, 8.407, 12.086], [2.214, 8.343, 12.437], [5.275, 10.137, 12.585], [3.543, 0.843, 13.139], [0.633, 1.334, 13.256], [8.009, 11.414, 13.578], [5.77, 0.476, 13.707], [4.788, 5.577, 14.03], [7.441, 5.401, 14.082], [6.023, 4.526, 15.068], [6.265, 7.388, 14.274], [2.088, 6.909, 14.683], [1.159, 5.639, 14.804], [0.39, 10.666, 14.825], [3.435, 6.265, 15.161], [2.301, 1.676, 15.527], [3.338, 10.46, 15.79], [5.448, 0.913, 15.5], [3.613, 0.665, 15.765], [1.66, 7.918, 15.722], [1.286, 10.003, 17.045], [5.632, 6.312, 17.323], [5.591, 10.271, 17.431], [5.892, 2.695, 17.234], [3.853, 0.988, 17.512], [1.615, 6.31, 17.631], [1.716, 2.584, 17.642], [7.866, 4.47, 17.623], [7.475, 8.284, 17.608], [3.846, 4.409, 17.629], [7.706, 0.722, 17.57], [4.096, 8.236, 17.636], [3.607, 8.333, 19.277], [3.646, 4.48, 19.375], [3.755, 0.707, 19.493], [7.489, 8.316, 19.364], [7.587, 4.482, 19.4], [7.715, 0.682, 19.317], [1.808, 8.336, 19.215], [1.825, 4.483, 19.449], [1.688, 0.7, 19.4], [5.758, 8.333, 19.627], [5.794, 4.506, 19.405], [5.698, 0.676, 19.426], [3.674, 6.405, 19.417], [3.682, 2.572, 19.537], [3.724, 10.263, 19.278], [7.678, 6.424, 19.445], [7.658, 2.569, 19.429], [7.658, 10.212, 19.368], [1.644, 6.408, 21.289], [1.683, 2.583, 21.33], [1.682, 10.24, 21.232], [5.605, 6.404, 21.29], [5.709, 2.57, 21.319], [5.695, 10.258, 21.336], [3.685, 8.396, 21.279], [3.851, 4.493, 21.292], [3.724, 0.615, 21.307], [7.889, 8.391, 21.297], [7.857, 4.458, 21.243], [7.716, 0.64, 21.328], [3.548, 8.304, 23.165], [3.623, 4.504, 23.195], [3.774, 0.721, 23.277], [7.607, 8.306, 23.178], [7.58, 4.521, 23.205], [7.768, 0.712, 23.186], [1.757, 8.32, 23.191], [1.811, 4.503, 23.175], [1.657, 0.698, 23.231], [5.8, 8.32, 23.078], [5.81, 4.497, 23.072], [5.692, 0.717, 23.252], [3.675, 6.404, 23.098], [3.669, 2.568, 23.105], [3.684, 10.246, 23.257], [7.68, 6.395, 23.053], [7.7, 2.584, 23.151], [7.68, 10.251, 23.303], [1.712, 6.325, 25.22], [1.669, 2.616, 25.138], [1.732, 10.23, 25.079], [5.692, 6.406, 25.132], [5.713, 2.581, 25.343], [5.664, 10.199, 25.059], [3.784, 8.22, 24.939], [3.942, 4.456, 24.904], [3.734, 0.82, 25.145], [7.714, 8.174, 24.982], [7.745, 4.52, 24.911], [7.765, 0.88, 25.258]]}}, {"contact_face": "(110)", "contact_strains_percent": [5.5, 4.5], "area_angstrom2": 68.6, "formula": "Ga21In19O55P42Sr15V15", "electron_barrier_eV": 0.39, "hole_barrier_eV": 1.34, "interface_energy_J_per_m2": -0.21, "rough_electron_barriers_at_the_semiconductors_upper_and_lower_faces_from_the_field_in_its_middle_eV": [0.52, 0.26], "k_mesh": [4, 4, 1], "largest_force_eV_per_angstrom": 0.04, "relaxation_settled": true, "thickest_mixed_layer_angstrom": 2.1, "contact_atoms": 85, "contact_atoms_over_3.6_angstrom_from_the_semiconductors": 54, "structure_from_the_learned_potential": {"lattice_angstrom": [[4.002, 5.714, 0.0], [-8.004, 5.714, 0.0], [-1.031, 0.233, 42.28]], "species": ["O", "O", "O", "O", "O", "O", "O", "V", "V", "V", "Sr", "O", "Sr", "O", "Sr", "O", "O", "O", "O", "O", "O", "In", "P", "P", "P", "O", "P", "P", "Ga", "Ga", "P", "O", "Ga", "In", "In", "P", "P", "In", "P", "Ga", "P", "Ga", "P", "Ga", "P", "P", "In", "P", "In", "P", "In", "Ga", "P", "Ga", "P", "Ga", "P", "P", "In", "P", "In", "P", "In", "Ga", "P", "Ga", "P", "Ga", "P", "P", "In", "P", "In", "P", "In", "Ga", "P", "Ga", "P", "Ga", "P", "P", "P", "P", "In", "In", "In", "Ga", "Ga", "Ga", "P", "P", "P", "P", "In", "In", "P", "In", "P", "O", "O", "Ga", "P", "Ga", "Ga", "P", "P", "O", "O", "O", "O", "O", "O", "Sr", "V", "O", "Sr", "V", "Sr", "O", "V", "O", "O", "O", "O", "O", "O", "O", "V", "V", "V", "O", "O", "O", "Sr", "Sr", "Sr", "O", "O", "O", "O", "O", "O", "V", "V", "V", "O", "O", "O", "Sr", "Sr", "Sr", "O", "O", "O", "O", "O", "O", "V", "V", "V", "O", "O", "O", "Sr", "Sr", "Sr"], "cartesian_positions_angstrom": [[0.903, 7.346, -16.062], [-1.633, 6.446, -15.922], [-2.982, 10.396, -15.944], [-4.256, 5.533, -15.839], [-5.609, 9.255, -15.822], [-0.311, 2.471, -15.755], [-1.143, 8.873, -14.822], [-0.418, 7.293, -14.716], [-5.72, 5.175, -14.743], [1.042, 3.073, -14.703], [-3.657, 7.894, -14.456], [0.433, 4.692, -14.552], [-2.164, 4.286, -14.445], [-6.154, 6.924, -14.659], [2.861, 6.064, -14.188], [1.004, 7.687, -13.628], [-1.392, 6.591, -13.376], [-3.1, 10.388, -13.348], [-4.417, 5.165, -13.169], [0.096, 2.315, -12.888], [2.242, 3.426, -12.88], [-0.157, 7.54, -11.823], [1.109, 2.978, -11.914], [-2.901, 9.701, -11.876], [-4.678, 4.391, -11.791], [0.432, 4.124, -11.162], [1.954, 6.592, -10.506], [-6.166, 7.281, -10.275], [-3.851, 11.222, -10.236], [-4.04, 5.88, -10.063], [-1.81, 6.749, -9.998], [-1.693, 2.254, -9.777], [0.141, 5.349, -9.644], [-1.984, 8.477, -8.092], [-5.919, 8.524, -8.044], [-3.945, 10.114, -8.079], [-4.114, 4.507, -8.059], [-2.114, 2.985, -7.877], [0.044, 4.196, -7.708], [-4.002, 5.714, -6.003], [-2.001, 7.021, -6.003], [4.002, 5.714, -6.003], [-6.003, 7.021, -6.003], [0.0, 5.714, -6.003], [2.001, 7.021, -6.003], [-4.002, 4.406, -4.002], [-2.001, 8.57, -4.002], [-4.002, 10.119, -4.002], [2.001, 2.857, -4.002], [0.0, 4.406, -4.002], [-2.001, 2.857, -4.002], [-4.002, 5.714, -2.001], [-2.001, 7.021, -2.001], [4.002, 5.714, -2.001], [-6.003, 7.021, -2.001], [0.0, 5.714, -2.001], [2.001, 7.021, -2.001], [-4.002, 4.406, 0.0], [-2.001, 8.57, 0.0], [-4.002, 10.119, 0.0], [2.001, 2.857, 0.0], [0.0, 4.406, 0.0], [-2.001, 2.857, 0.0], [-4.002, 5.714, 2.001], [-2.001, 7.021, 2.001], [4.002, 5.714, 2.001], [-6.003, 7.021, 2.001], [0.0, 5.714, 2.001], [2.001, 7.021, 2.001], [-4.002, 4.406, 4.002], [-2.001, 8.57, 4.002], [-4.002, 10.119, 4.002], [2.001, 2.857, 4.002], [0.0, 4.406, 4.002], [-2.001, 2.857, 4.002], [-4.002, 5.714, 6.003], [-2.001, 7.021, 6.003], [4.002, 5.714, 6.003], [-6.003, 7.021, 6.003], [0.0, 5.714, 6.003], [2.001, 7.021, 6.003], [-0.006, 4.4, 7.98], [-3.991, 10.127, 8.019], [-4.008, 4.415, 8.035], [-5.998, 8.586, 7.99], [-1.998, 8.571, 7.984], [-2.012, 2.869, 7.997], [-0.028, 5.672, 9.984], [-4.049, 5.753, 10.027], [-4.004, 11.434, 10.019], [1.968, 6.979, 9.961], [-6.011, 7.044, 9.99], [-2.014, 6.99, 9.973], [0.132, 4.249, 11.858], [-2.019, 8.692, 11.799], [-5.843, 8.525, 12.02], [-3.985, 10.242, 12.092], [-1.656, 2.492, 12.093], [-4.186, 4.651, 12.2], [-2.798, 4.124, 12.689], [-2.404, 7.334, 13.352], [0.098, 5.225, 13.961], [1.864, 6.867, 14.202], [-3.982, 11.515, 14.204], [-4.793, 5.815, 14.171], [-6.264, 7.499, 14.243], [-1.8, 6.492, 14.469], [-3.036, 5.774, 15.114], [-2.37, 2.097, 15.451], [0.143, 3.917, 15.415], [-1.246, 7.436, 15.585], [-4.012, 10.49, 15.825], [-5.373, 5.086, 15.836], [-4.703, 8.181, 17.01], [-0.05, 3.859, 17.122], [-7.075, 6.879, 17.188], [-3.41, 4.136, 16.989], [-6.651, 5.192, 17.072], [2.294, 6.273, 17.227], [-0.641, 5.46, 17.337], [-1.438, 7.294, 17.433], [-2.21, 8.914, 17.435], [-1.246, 2.955, 18.081], [1.438, 3.906, 18.05], [-2.777, 6.537, 18.292], [-0.014, 7.747, 18.399], [-4.03, 10.498, 18.505], [-5.264, 5.564, 18.483], [2.773, 4.262, 19.809], [-2.717, 2.391, 19.874], [-4.027, 6.04, 19.769], [1.99, 6.321, 19.733], [-3.293, 4.285, 19.813], [-4.754, 8.163, 19.717], [-0.702, 5.268, 19.934], [-2.064, 9.164, 19.908], [0.729, 1.467, 19.758], [-1.339, 2.885, 21.046], [-2.666, 6.691, 21.024], [-4.038, 10.474, 21.108], [1.296, 3.873, 20.959], [-0.018, 7.639, 21.055], [-5.33, 5.709, 21.108], [-0.014, 3.357, 22.436], [-1.365, 7.195, 22.413], [-6.686, 5.311, 22.446], [-0.678, 5.226, 22.438], [-2.018, 9.051, 22.427], [0.682, 1.455, 22.377], [-3.313, 4.315, 22.49], [-4.661, 8.068, 22.437], [2.001, 6.169, 22.408], [0.029, 7.654, 23.661], [-5.353, 5.751, 23.767], [1.343, 3.812, 23.712], [-1.311, 2.842, 23.765], [-2.684, 6.684, 23.711], [-4.02, 10.541, 23.728], [-2.694, 2.269, 25.032], [-3.975, 6.182, 25.073], [2.69, 4.305, 25.044], [-3.32, 4.337, 25.095], [-4.644, 8.181, 25.083], [1.919, 6.2, 25.035], [-2.0, 9.116, 24.945], [0.674, 1.482, 24.991], [-0.705, 5.293, 25.041]]}, "structure_relaxed_in_r2scan": {"lattice_angstrom": [[4.002, 5.714, 0.0], [-8.004, 5.714, 0.0], [-1.04, 0.263, 42.298]], "species": ["O", "O", "O", "O", "O", "O", "O", "V", "V", "V", "Sr", "O", "Sr", "O", "Sr", "O", "O", "O", "O", "O", "O", "In", "P", "P", "P", "O", "P", "P", "Ga", "Ga", "P", "O", "Ga", "In", "In", "P", "P", "In", "P", "Ga", "P", "Ga", "P", "Ga", "P", "P", "In", "P", "In", "P", "In", "Ga", "P", "Ga", "P", "Ga", "P", "P", "In", "P", "In", "P", "In", "Ga", "P", "Ga", "P", "Ga", "P", "P", "In", "P", "In", "P", "In", "Ga", "P", "Ga", "P", "Ga", "P", "P", "P", "P", "In", "In", "In", "Ga", "Ga", "Ga", "P", "P", "P", "P", "In", "In", "P", "In", "P", "O", "O", "Ga", "P", "Ga", "Ga", "P", "P", "O", "O", "O", "O", "O", "O", "Sr", "V", "O", "Sr", "V", "Sr", "O", "V", "O", "O", "O", "O", "O", "O", "O", "V", "V", "V", "O", "O", "O", "Sr", "Sr", "Sr", "O", "O", "O", "O", "O", "O", "V", "V", "V", "O", "O", "O", "Sr", "Sr", "Sr", "O", "O", "O", "O", "O", "O", "V", "V", "V", "O", "O", "O", "Sr", "Sr", "Sr"], "cartesian_positions_angstrom": [[0.897, 7.325, -16.089], [-1.638, 6.419, -15.934], [-2.973, 10.383, -15.968], [-4.271, 5.516, -15.851], [-5.592, 9.23, -15.85], [-0.3, 2.467, -15.787], [-1.147, 8.848, -14.842], [-0.419, 7.276, -14.762], [-5.713, 5.149, -14.781], [1.067, 3.03, -14.739], [-3.653, 7.845, -14.452], [0.461, 4.676, -14.59], [-2.117, 4.255, -14.473], [-6.176, 6.909, -14.684], [2.846, 6.04, -14.332], [1.016, 7.665, -13.656], [-1.377, 6.565, -13.396], [-3.141, 10.357, -13.362], [-4.43, 5.195, -13.178], [0.056, 2.318, -12.873], [2.241, 3.383, -12.897], [-0.147, 7.539, -11.886], [1.099, 2.965, -11.94], [-2.936, 9.693, -11.893], [-4.699, 4.387, -11.823], [0.488, 4.125, -11.157], [1.943, 6.635, -10.504], [-6.166, 7.267, -10.284], [-3.873, 11.239, -10.246], [-4.03, 5.854, -10.093], [-1.81, 6.778, -10.017], [-1.801, 2.325, -9.794], [0.149, 5.353, -9.668], [-1.986, 8.486, -8.089], [-5.914, 8.513, -8.06], [-3.951, 10.129, -8.075], [-4.111, 4.52, -8.054], [-2.111, 3.006, -7.865], [0.05, 4.202, -7.716], [-4.002, 5.714, -6.003], [-2.001, 7.021, -6.003], [4.002, 5.714, -6.003], [-6.003, 7.021, -6.003], [0.0, 5.714, -6.003], [2.001, 7.021, -6.003], [-4.002, 4.406, -4.002], [-2.001, 8.57, -4.002], [-4.002, 10.119, -4.002], [2.001, 2.857, -4.002], [0.0, 4.406, -4.002], [-2.001, 2.857, -4.002], [-4.002, 5.714, -2.001], [-2.001, 7.021, -2.001], [4.002, 5.714, -2.001], [-6.003, 7.021, -2.001], [0.0, 5.714, -2.001], [2.001, 7.021, -2.001], [-4.002, 4.406, 0.0], [-2.001, 8.57, 0.0], [-4.002, 10.119, 0.0], [2.001, 2.857, 0.0], [0.0, 4.406, 0.0], [-2.001, 2.857, 0.0], [-4.002, 5.714, 2.001], [-2.001, 7.021, 2.001], [4.002, 5.714, 2.001], [-6.003, 7.021, 2.001], [0.0, 5.714, 2.001], [2.001, 7.021, 2.001], [-4.002, 4.406, 4.002], [-2.001, 8.57, 4.002], [-4.002, 10.119, 4.002], [2.001, 2.857, 4.002], [0.0, 4.406, 4.002], [-2.001, 2.857, 4.002], [-4.002, 5.714, 6.003], [-2.001, 7.021, 6.003], [4.002, 5.714, 6.003], [-6.003, 7.021, 6.003], [0.0, 5.714, 6.003], [2.001, 7.021, 6.003], [-0.003, 4.4, 7.981], [-3.99, 10.122, 8.01], [-4.006, 4.414, 8.029], [-5.997, 8.58, 8.0], [-1.994, 8.56, 7.998], [-2.011, 2.866, 8.005], [-0.013, 5.667, 9.991], [-4.052, 5.746, 10.037], [-4.003, 11.422, 10.019], [1.976, 6.986, 9.973], [-6.011, 7.042, 9.991], [-2.006, 6.984, 9.984], [0.174, 4.26, 11.875], [-1.978, 8.695, 11.816], [-5.805, 8.513, 12.038], [-3.952, 10.24, 12.089], [-1.612, 2.497, 12.112], [-4.16, 4.662, 12.203], [-2.746, 4.154, 12.632], [-2.358, 7.285, 13.319], [0.134, 5.223, 14.0], [1.881, 6.887, 14.21], [-3.958, 11.539, 14.215], [-4.761, 5.814, 14.195], [-6.233, 7.506, 14.266], [-1.774, 6.492, 14.482], [-3.012, 5.774, 15.12], [-2.346, 2.115, 15.461], [0.221, 3.947, 15.437], [-1.265, 7.49, 15.572], [-4.013, 10.518, 15.815], [-5.365, 5.078, 15.834], [-4.708, 8.235, 17.054], [-0.072, 3.85, 17.145], [-7.089, 6.896, 17.207], [-3.423, 4.16, 17.018], [-6.644, 5.215, 17.08], [2.3, 6.281, 17.24], [-0.705, 5.444, 17.318], [-1.441, 7.3, 17.426], [-2.189, 8.94, 17.44], [-1.279, 2.954, 18.134], [1.395, 3.946, 18.109], [-2.757, 6.579, 18.327], [0.002, 7.731, 18.388], [-4.02, 10.487, 18.491], [-5.239, 5.598, 18.468], [2.762, 4.308, 19.818], [-2.704, 2.404, 19.862], [-4.029, 6.048, 19.776], [2.019, 6.289, 19.754], [-3.3, 4.306, 19.825], [-4.773, 8.189, 19.727], [-0.691, 5.284, 19.928], [-2.072, 9.172, 19.906], [0.726, 1.504, 19.772], [-1.341, 2.9, 21.041], [-2.669, 6.714, 21.027], [-4.031, 10.494, 21.106], [1.292, 3.886, 20.99], [-0.007, 7.646, 21.042], [-5.337, 5.726, 21.11], [-0.005, 3.387, 22.443], [-1.37, 7.207, 22.418], [-6.689, 5.327, 22.442], [-0.682, 5.248, 22.44], [-2.01, 9.069, 22.424], [0.67, 1.466, 22.38], [-3.317, 4.331, 22.476], [-4.668, 8.091, 22.416], [2.006, 6.187, 22.405], [0.027, 7.673, 23.651], [-5.367, 5.777, 23.771], [1.329, 3.813, 23.721], [-1.316, 2.864, 23.762], [-2.68, 6.708, 23.71], [-4.022, 10.545, 23.729], [-2.698, 2.305, 24.997], [-3.992, 6.221, 25.058], [2.687, 4.295, 25.049], [-3.328, 4.337, 25.082], [-4.636, 8.174, 25.086], [1.915, 6.222, 25.037], [-1.994, 9.147, 24.93], [0.643, 1.486, 24.98], [-0.708, 5.305, 25.042]]}}, {"contact_face": "(100)", "contact_strains_percent": [5.5, -1.4], "area_angstrom2": 91.5, "formula": "Ga26In29O70P56Sr23V19", "electron_barrier_eV": 0.62, "hole_barrier_eV": 1.12, "interface_energy_J_per_m2": 0.32, "rough_electron_barriers_at_the_semiconductors_upper_and_lower_faces_from_the_field_in_its_middle_eV": [1.18, 0.06], "k_mesh": [6, 2, 1], "largest_force_eV_per_angstrom": 0.082, "relaxation_settled": true, "thickest_mixed_layer_angstrom": 1.1, "contact_atoms": 112, "contact_atoms_over_3.6_angstrom_from_the_semiconductors": 83, "structure_from_the_learned_potential": {"lattice_angstrom": [[0.0, 5.714, 0.0], [-16.008, 0.0, 0.0], [-6.489, 2.262, 43.633]], "species": ["O", "O", "O", "O", "O", "O", "V", "O", "V", "O", "O", "O", "V", "O", "V", "V", "O", "V", "Sr", "Sr", "O", "O", "O", "Sr", "O", "Sr", "O", "Sr", "O", "In", "O", "In", "P", "P", "P", "P", "In", "In", "In", "P", "P", "P", "P", "Ga", "Ga", "Ga", "Ga", "In", "In", "In", "In", "P", "P", "P", "P", "Ga", "P", "Ga", "P", "Ga", "P", "Ga", "P", "P", "In", "P", "In", "P", "In", "P", "In", "Ga", "P", "Ga", "P", "Ga", "P", "Ga", "P", "P", "In", "P", "In", "P", "In", "P", "In", "Ga", "P", "Ga", "P", "Ga", "P", "Ga", "P", "P", "In", "P", "In", "P", "In", "P", "In", "Ga", "P", "Ga", "P", "Ga", "P", "Ga", "P", "P", "P", "P", "P", "In", "In", "In", "In", "Ga", "Ga", "P", "Ga", "Ga", "P", "P", "P", "P", "In", "P", "In", "In", "In", "P", "P", "Ga", "P", "Ga", "P", "P", "O", "O", "O", "O", "O", "O", "O", "O", "O", "P", "V", "O", "Sr", "Sr", "Sr", "O", "Sr", "Sr", "O", "O", "O", "O", "Sr", "V", "V", "V", "V", "V", "V", "O", "O", "O", "O", "O", "O", "O", "O", "O", "O", "O", "O", "O", "O", "O", "O", "O", "O", "Sr", "Sr", "Sr", "Sr", "Sr", "Sr", "V", "V", "V", "V", "V", "V", "O", "O", "O", "O", "O", "O", "O", "O", "O", "O", "O", "O", "O", "O", "O", "O", "O", "O", "Sr", "Sr", "Sr", "Sr", "Sr", "Sr"], "cartesian_positions_angstrom": [[-12.505, 5.66, -17.093], [-1.843, 2.748, -17.06], [-7.189, 2.749, -17.025], [-15.198, 5.704, -16.996], [-4.551, 2.725, -16.941], [-12.515, 2.809, -16.922], [-13.85, 4.324, -16.934], [-1.878, 5.523, -16.963], [-11.316, 1.386, -16.924], [-7.227, 5.596, -16.935], [-9.892, 2.698, -16.892], [-9.86, 5.57, -16.91], [-8.529, 4.246, -16.893], [-15.216, 2.869, -16.848], [-5.871, 1.448, -16.902], [-3.12, 4.202, -16.857], [-4.501, 5.586, -16.842], [-0.396, 1.476, -16.814], [-11.193, 4.124, -15.186], [-8.565, 1.376, -15.169], [-3.095, 3.956, -15.13], [-0.704, 1.312, -15.13], [-8.509, 4.037, -15.126], [-0.38, 4.384, -15.115], [-5.982, 1.349, -15.117], [-3.254, 1.34, -15.092], [-13.736, 4.603, -15.059], [-5.824, 4.421, -15.05], [-11.275, 1.197, -15.015], [-13.222, 0.738, -14.071], [-4.227, 5.597, -13.196], [-13.984, 2.774, -12.188], [-7.994, 4.613, -12.148], [-12.083, 4.516, -12.116], [-15.898, 4.466, -12.107], [-4.051, 4.552, -12.053], [-1.935, 3.15, -11.72], [-6.085, 3.092, -11.638], [-10.01, 3.244, -11.628], [-1.968, 1.281, -10.066], [-10.019, 1.303, -10.063], [-14.0, 1.341, -10.063], [-6.004, 1.292, -9.972], [-15.924, 5.663, -10.03], [-12.061, 5.708, -10.022], [-8.008, 5.692, -10.002], [-3.985, 5.734, -9.937], [-14.003, 2.849, -8.015], [-1.967, 2.841, -8.001], [-10.024, 2.848, -7.989], [-6.008, 2.887, -7.952], [-12.006, 4.416, -8.023], [-15.997, 4.412, -8.013], [-8.021, 4.414, -8.007], [-3.981, 4.399, -7.997], [-12.006, 0.0, -6.003], [-14.007, 1.308, -6.003], [-8.004, 0.0, -6.003], [-10.005, 1.308, -6.003], [-4.002, 0.0, -6.003], [-6.003, 1.308, -6.003], [0.0, 0.0, -6.003], [-2.001, 1.308, -6.003], [-12.006, 4.406, -4.002], [-14.007, 2.857, -4.002], [-8.004, 4.406, -4.002], [-10.005, 2.857, -4.002], [-4.002, 4.406, -4.002], [-6.003, 2.857, -4.002], [0.0, 4.406, -4.002], [-2.001, 2.857, -4.002], [-12.006, 0.0, -2.001], [-14.007, 1.308, -2.001], [-8.004, 0.0, -2.001], [-10.005, 1.308, -2.001], [-4.002, 0.0, -2.001], [-6.003, 1.308, -2.001], [0.0, 0.0, -2.001], [-2.001, 1.308, -2.001], [-12.006, 4.406, 0.0], [-14.007, 2.857, 0.0], [-8.004, 4.406, 0.0], [-10.005, 2.857, 0.0], [-4.002, 4.406, 0.0], [-6.003, 2.857, 0.0], [0.0, 4.406, 0.0], [-2.001, 2.857, 0.0], [-12.006, 0.0, 2.001], [-14.007, 1.308, 2.001], [-8.004, 0.0, 2.001], [-10.005, 1.308, 2.001], [-4.002, 0.0, 2.001], [-6.003, 1.308, 2.001], [0.0, 0.0, 2.001], [-2.001, 1.308, 2.001], [-12.006, 4.406, 4.002], [-14.007, 2.857, 4.002], [-8.004, 4.406, 4.002], [-10.005, 2.857, 4.002], [-4.002, 4.406, 4.002], [-6.003, 2.857, 4.002], [0.0, 4.406, 4.002], [-2.001, 2.857, 4.002], [-12.006, 0.0, 6.003], [-14.007, 1.308, 6.003], [-8.004, 0.0, 6.003], [-10.005, 1.308, 6.003], [-4.002, 0.0, 6.003], [-6.003, 1.308, 6.003], [0.0, 0.0, 6.003], [-2.001, 1.308, 6.003], [-8.026, 4.394, 7.97], [-3.986, 4.392, 7.976], [-15.986, 4.403, 7.984], [-12.034, 4.426, 8.013], [-6.001, 2.871, 7.988], [-10.051, 2.856, 8.028], [-1.97, 2.851, 8.023], [-14.006, 2.816, 8.045], [-8.042, 5.751, 9.913], [-3.952, 5.705, 9.955], [-5.992, 1.26, 9.954], [-0.033, 5.619, 10.039], [-12.027, 5.685, 10.066], [-1.981, 1.285, 10.016], [-10.036, 1.327, 10.056], [-14.041, 1.301, 10.109], [-8.035, 4.368, 11.823], [-14.032, 3.231, 11.795], [-3.878, 4.26, 11.853], [-5.968, 2.935, 11.828], [-10.19, 3.001, 11.983], [-1.778, 2.733, 12.082], [-0.08, 4.548, 12.13], [-12.025, 4.642, 12.169], [-8.113, 5.864, 13.593], [-5.986, 1.266, 13.752], [-4.183, 5.433, 13.833], [-9.647, 1.837, 14.219], [-2.179, 1.197, 14.288], [-14.933, 2.172, 14.767], [-5.26, 4.332, 15.034], [-0.816, 0.415, 14.974], [-10.864, 1.54, 15.097], [-8.576, 2.619, 15.14], [-14.374, 5.384, 15.245], [-6.052, 1.844, 15.263], [-7.881, 5.055, 15.292], [-2.654, 2.105, 15.434], [-15.29, 0.856, 15.393], [-6.85, 3.635, 15.445], [-15.414, 1.079, 16.951], [-15.026, 3.642, 16.997], [-12.287, 0.82, 16.979], [-4.148, 3.269, 17.093], [-6.859, 3.529, 17.186], [-9.704, 3.628, 17.231], [-7.038, 0.69, 17.288], [-12.289, 3.621, 17.234], [-1.611, 3.804, 17.395], [-4.356, 0.663, 17.394], [-9.7, 0.518, 17.348], [-1.797, 0.664, 17.445], [-1.678, 3.541, 19.116], [-15.022, 0.799, 19.215], [-7.006, 3.532, 19.205], [-4.42, 0.58, 19.125], [-12.388, 3.687, 18.983], [-9.727, 0.767, 19.049], [-2.977, 2.199, 19.134], [-0.299, 5.162, 19.172], [-8.36, 2.119, 19.052], [-5.698, 4.974, 19.225], [-13.738, 2.156, 18.952], [-11.066, 5.006, 19.192], [-0.346, 2.212, 19.203], [-13.717, 5.088, 18.963], [-5.711, 2.116, 19.156], [-3.047, 5.009, 19.26], [-11.016, 2.142, 19.078], [-8.323, 4.901, 19.112], [-1.656, 3.636, 21.042], [-14.927, 0.787, 21.001], [-7.045, 3.514, 21.038], [-4.352, 0.797, 21.054], [-12.448, 3.556, 20.962], [-9.653, 0.714, 21.004], [-1.712, 0.72, 21.069], [-15.023, 3.633, 21.004], [-7.047, 0.719, 21.055], [-4.332, 3.522, 21.046], [-12.319, 0.779, 20.982], [-9.723, 3.6, 21.006], [-1.663, 3.606, 22.922], [-14.998, 0.747, 22.941], [-7.026, 3.578, 22.958], [-4.367, 0.737, 22.926], [-12.373, 3.584, 22.885], [-9.7, 0.712, 22.912], [-3.005, 2.188, 22.942], [-0.328, 5.047, 22.881], [-8.359, 2.147, 22.948], [-5.686, 5.025, 22.887], [-13.689, 2.168, 22.942], [-11.032, 4.998, 22.86], [-0.337, 2.183, 22.913], [-13.679, 5.017, 22.924], [-5.688, 2.163, 22.943], [-3.015, 5.042, 22.924], [-11.032, 2.151, 22.851], [-8.364, 5.006, 22.91], [-1.654, 3.65, 24.803], [-15.047, 0.71, 24.815], [-6.986, 3.626, 24.804], [-4.369, 0.724, 24.812], [-12.323, 3.534, 24.809], [-9.748, 0.711, 24.779], [-1.671, 0.755, 24.78], [-15.026, 3.629, 24.8], [-7.03, 0.772, 24.804], [-4.353, 3.653, 24.813], [-12.332, 0.791, 24.812], [-9.671, 3.593, 24.813]]}, "structure_relaxed_in_r2scan": {"lattice_angstrom": [[0.0, 5.714, 0.0], [-16.008, 0.0, 0.0], [-6.483, 2.253, 43.622]], "species": ["O", "O", "O", "O", "O", "O", "V", "O", "V", "O", "O", "O", "V", "O", "V", "V", "O", "V", "Sr", "Sr", "O", "O", "O", "Sr", "O", "Sr", "O", "Sr", "O", "In", "O", "In", "P", "P", "P", "P", "In", "In", "In", "P", "P", "P", "P", "Ga", "Ga", "Ga", "Ga", "In", "In", "In", "In", "P", "P", "P", "P", "Ga", "P", "Ga", "P", "Ga", "P", "Ga", "P", "P", "In", "P", "In", "P", "In", "P", "In", "Ga", "P", "Ga", "P", "Ga", "P", "Ga", "P", "P", "In", "P", "In", "P", "In", "P", "In", "Ga", "P", "Ga", "P", "Ga", "P", "Ga", "P", "P", "In", "P", "In", "P", "In", "P", "In", "Ga", "P", "Ga", "P", "Ga", "P", "Ga", "P", "P", "P", "P", "P", "In", "In", "In", "In", "Ga", "Ga", "P", "Ga", "Ga", "P", "P", "P", "P", "In", "P", "In", "In", "In", "P", "P", "Ga", "P", "Ga", "P", "P", "O", "O", "O", "O", "O", "O", "O", "O", "O", "P", "V", "O", "Sr", "Sr", "Sr", "O", "Sr", "Sr", "O", "O", "O", "O", "Sr", "V", "V", "V", "V", "V", "V", "O", "O", "O", "O", "O", "O", "O", "O", "O", "O", "O", "O", "O", "O", "O", "O", "O", "O", "Sr", "Sr", "Sr", "Sr", "Sr", "Sr", "V", "V", "V", "V", "V", "V", "O", "O", "O", "O", "O", "O", "O", "O", "O", "O", "O", "O", "O", "O", "O", "O", "O", "O", "Sr", "Sr", "Sr", "Sr", "Sr", "Sr"], "cartesian_positions_angstrom": [[-12.521, 5.665, -17.062], [-1.838, 2.793, -17.02], [-7.192, 2.765, -17.008], [-15.223, 5.722, -16.972], [-4.558, 2.718, -16.943], [-12.523, 2.831, -16.896], [-13.819, 4.292, -16.931], [-1.902, 5.547, -16.933], [-11.286, 1.381, -16.945], [-7.24, 5.619, -16.917], [-9.892, 2.726, -16.891], [-9.873, 5.59, -16.915], [-8.544, 4.23, -16.896], [-15.206, 2.863, -16.815], [-5.878, 1.447, -16.909], [-3.114, 4.198, -16.861], [-4.521, 5.595, -16.841], [-0.387, 1.465, -16.8], [-11.177, 4.143, -15.189], [-8.553, 1.346, -15.188], [-3.149, 3.963, -15.115], [-0.724, 1.34, -15.103], [-8.516, 4.066, -15.108], [-0.406, 4.371, -15.14], [-5.971, 1.37, -15.093], [-3.278, 1.321, -15.09], [-13.753, 4.62, -15.022], [-5.835, 4.398, -15.085], [-11.262, 1.207, -14.992], [-13.234, 0.793, -14.174], [-4.192, 5.601, -13.114], [-13.964, 2.771, -12.237], [-8.001, 4.639, -12.134], [-12.089, 4.53, -12.11], [-15.882, 4.47, -12.119], [-4.062, 4.517, -12.008], [-1.917, 3.175, -11.703], [-6.113, 3.016, -11.768], [-10.012, 3.276, -11.584], [-1.976, 1.27, -10.072], [-10.019, 1.298, -10.054], [-14.008, 1.344, -10.078], [-6.002, 1.302, -9.979], [-15.925, 5.655, -10.054], [-12.072, 5.7, -10.036], [-7.993, 5.693, -10.003], [-4.001, 5.718, -9.929], [-14.003, 2.842, -8.031], [-1.962, 2.832, -8.013], [-10.026, 2.846, -7.995], [-6.015, 2.882, -7.969], [-12.009, 4.418, -8.017], [-15.998, 4.413, -8.014], [-8.023, 4.414, -8.0], [-3.981, 4.385, -7.988], [-12.006, 0.0, -6.003], [-14.007, 1.308, -6.003], [-8.004, 0.0, -6.003], [-10.005, 1.308, -6.003], [-4.002, 0.0, -6.003], [-6.003, 1.308, -6.003], [0.0, 0.0, -6.003], [-2.001, 1.308, -6.003], [-12.006, 4.406, -4.002], [-14.007, 2.857, -4.002], [-8.004, 4.406, -4.002], [-10.005, 2.857, -4.002], [-4.002, 4.406, -4.002], [-6.003, 2.857, -4.002], [0.0, 4.406, -4.002], [-2.001, 2.857, -4.002], [-12.006, 0.0, -2.001], [-14.007, 1.308, -2.001], [-8.004, 0.0, -2.001], [-10.005, 1.308, -2.001], [-4.002, 0.0, -2.001], [-6.003, 1.308, -2.001], [0.0, 0.0, -2.001], [-2.001, 1.308, -2.001], [-12.006, 4.406, 0.0], [-14.007, 2.857, 0.0], [-8.004, 4.406, 0.0], [-10.005, 2.857, 0.0], [-4.002, 4.406, 0.0], [-6.003, 2.857, 0.0], [0.0, 4.406, 0.0], [-2.001, 2.857, 0.0], [-12.006, 0.0, 2.001], [-14.007, 1.308, 2.001], [-8.004, 0.0, 2.001], [-10.005, 1.308, 2.001], [-4.002, 0.0, 2.001], [-6.003, 1.308, 2.001], [0.0, 0.0, 2.001], [-2.001, 1.308, 2.001], [-12.006, 4.406, 4.002], [-14.007, 2.857, 4.002], [-8.004, 4.406, 4.002], [-10.005, 2.857, 4.002], [-4.002, 4.406, 4.002], [-6.003, 2.857, 4.002], [0.0, 4.406, 4.002], [-2.001, 2.857, 4.002], [-12.006, 0.0, 6.003], [-14.007, 1.308, 6.003], [-8.004, 0.0, 6.003], [-10.005, 1.308, 6.003], [-4.002, 0.0, 6.003], [-6.003, 1.308, 6.003], [0.0, 0.0, 6.003], [-2.001, 1.308, 6.003], [-8.028, 4.388, 7.958], [-3.982, 4.388, 7.97], [-15.985, 4.401, 7.981], [-12.035, 4.424, 8.011], [-5.999, 2.869, 7.994], [-10.056, 2.853, 8.038], [-1.965, 2.85, 8.03], [-14.006, 2.814, 8.064], [-8.044, 5.763, 9.892], [-3.952, 5.706, 9.948], [-5.99, 1.261, 9.954], [-0.016, 5.611, 10.047], [-12.03, 5.674, 10.079], [-1.973, 1.275, 10.013], [-10.045, 1.331, 10.065], [-14.038, 1.299, 10.123], [-8.054, 4.375, 11.789], [-14.026, 3.198, 11.852], [-3.878, 4.276, 11.861], [-5.979, 2.952, 11.818], [-10.194, 3.002, 12.014], [-1.781, 2.74, 12.075], [-0.066, 4.552, 12.149], [-12.034, 4.65, 12.193], [-8.088, 5.864, 13.559], [-5.979, 1.27, 13.718], [-4.176, 5.462, 13.834], [-9.616, 1.825, 14.231], [-2.197, 1.227, 14.306], [-14.932, 2.168, 14.741], [-5.254, 4.334, 15.058], [-0.844, 0.442, 14.966], [-10.863, 1.55, 15.071], [-8.58, 2.6, 15.184], [-14.409, 5.376, 15.222], [-6.071, 1.873, 15.226], [-7.857, 5.027, 15.261], [-2.647, 2.153, 15.44], [-15.301, 0.862, 15.379], [-6.828, 3.639, 15.46], [-15.416, 1.086, 16.934], [-15.021, 3.644, 16.981], [-12.272, 0.789, 16.935], [-4.134, 3.284, 17.123], [-6.838, 3.542, 17.172], [-9.734, 3.629, 17.219], [-7.042, 0.711, 17.28], [-12.288, 3.644, 17.221], [-1.625, 3.815, 17.395], [-4.36, 0.672, 17.388], [-9.708, 0.515, 17.332], [-1.804, 0.659, 17.446], [-1.658, 3.546, 19.123], [-15.008, 0.787, 19.226], [-7.022, 3.538, 19.241], [-4.42, 0.583, 19.136], [-12.392, 3.659, 18.986], [-9.747, 0.76, 19.045], [-2.964, 2.197, 19.139], [-0.306, 5.147, 19.176], [-8.357, 2.121, 19.051], [-5.701, 4.991, 19.242], [-13.734, 2.182, 18.956], [-11.061, 5.015, 19.185], [-0.34, 2.217, 19.189], [-13.721, 5.111, 18.957], [-5.71, 2.138, 19.145], [-3.059, 5.017, 19.258], [-11.018, 2.144, 19.066], [-8.316, 4.898, 19.096], [-1.666, 3.629, 21.038], [-14.932, 0.791, 20.991], [-7.05, 3.52, 21.044], [-4.362, 0.8, 21.054], [-12.435, 3.574, 20.959], [-9.66, 0.722, 21.006], [-1.716, 0.739, 21.066], [-15.021, 3.625, 21.001], [-7.05, 0.724, 21.053], [-4.324, 3.53, 21.044], [-12.316, 0.758, 20.978], [-9.736, 3.601, 21.004], [-1.67, 3.63, 22.92], [-14.994, 0.741, 22.938], [-7.031, 3.592, 22.964], [-4.377, 0.752, 22.927], [-12.366, 3.579, 22.874], [-9.694, 0.725, 22.901], [-3.015, 2.194, 22.956], [-0.336, 5.043, 22.886], [-8.366, 2.145, 22.964], [-5.687, 5.039, 22.901], [-13.688, 2.171, 22.928], [-11.038, 4.999, 22.867], [-0.336, 2.184, 22.912], [-13.691, 5.024, 22.917], [-5.694, 2.174, 22.954], [-3.01, 5.046, 22.93], [-11.033, 2.15, 22.856], [-8.362, 5.006, 22.906], [-1.663, 3.646, 24.819], [-15.036, 0.723, 24.811], [-6.995, 3.65, 24.828], [-4.374, 0.718, 24.838], [-12.332, 3.54, 24.809], [-9.744, 0.702, 24.795], [-1.667, 0.765, 24.767], [-15.014, 3.606, 24.786], [-7.035, 0.764, 24.801], [-4.357, 3.646, 24.831], [-12.327, 0.786, 24.808], [-9.675, 3.595, 24.815]]}}], "notes_on_the_results": {"notes": ["at electron barriers under 0.15 eV the Fermi level is inside r²SCAN's own conduction band, whose electrons may hold the barrier up", "in 3 of its 4 cells the two crystals have mixed, so the interface isn't abrupt: the barrier there is that of the mixed layer found, and not of the contact's own crystal and face, and the interface energy includes the heat of that reaction, as far as this thin cell and short search let it go", "the search could add or remove atoms at the chemical potentials given, as if from a reservoir, and the interface energy includes what that gained; had the two crystals been their only source, with pure elements left over or the alloy's proportions shifted, the same cells would give 3.32 J/m², or less if those elements reacted in turn"]}, "run_times": ["structure search with the learned potential PET-MAD, 4 runs (111 to 223 atoms): 538 to 943 s each on 16 vCPUs (AMD EPYC, Intel Xeon).", "r²SCAN relaxation in our DFT code, 4 runs (111 to 223 atoms): 311 to 1,458 s each on 16 vCPUs (AMD EPYC, Intel Xeon).", "r²SCAN single point in our DFT code (111 atoms): 542 s on 16 vCPUs (Intel Xeon).", "r²SCAN single point in our DFT code, 2 runs (167 to 221 atoms): 288 to 608 s each on 16 vCPUs (AMD EPYC, Intel Xeon).", "r²SCAN single point in our DFT code (223 atoms): 220 s on 60 vCPUs (AMD EPYC)."]}